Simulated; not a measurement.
{"formula": "CsAgHg2Cl6", "space_group": "C2/c", "property": "relaxed structure and formation energy", "method": {"name": "r²SCAN+rVV10", "program": "dft"}, "notes": ["The values with spin–orbit coupling rest on a further run, with no atom moved. All the others leave it out.", "The hull is built from a list of measured and predicted phases of these elements, in the same method. Most of those were relaxed by a learned potential and then loosely by DFT, which in a few left the potential's cell as it was.", "In our tests the cohesive energies of 22 transition metals missed by 0.4 eV per atom on average, and a compound carries its elements' errors in proportion.", "A label such as Cl1 counts that element's sites, in the structure's order.", "The formation energy is relative to bcc Cs, fcc Ag, solid Hg and Cl₂ molecules.", "Our list of phases has no other structure of this formula, so none was compared.", "r²SCAN+rVV10 puts Cu's and Ag's filled d levels too high, so such a compound's gap is typically 1 to 2 eV too narrow, and can close."], "structure": {"cell": {"a": 14.921, "b": 11.989, "c": 7.474, "beta": 116.45}, "sites": [["Cs", "4e", 0, 0.2022, 0.25], ["Ag", "4e", 0, 0.6967, 0.25], ["Hg", "8f", 0.2463, 0.0774, 0.9379], ["Cl", "8f", 0.114, 0.4253, 0.1305], ["Cl", "8f", 0.1166, 0.036, 0.0271], ["Cl", "8f", 0.1565, 0.2732, 0.726]], "relaxed_in": "r²SCAN+rVV10", "before_relaxation": {"source": "a calculated one from the Alexandria database", "space_group": "C2/c", "cell": {"a": 15.348, "b": 12.88, "c": 7.788, "beta": 116.35}, "sites": [["Cs", "4e", 0, 0.195, 0.25], ["Ag", "4e", 0, 0.7015, 0.25], ["Hg", "8f", 0.2462, 0.0883, 0.9444], ["Cl", "8f", 0.1136, 0.4126, 0.1121], ["Cl", "8f", 0.1239, 0.0339, 0.0346], ["Cl", "8f", 0.1523, 0.2668, 0.7259]]}}, "values": {"formation_energy_eV_per_atom": -1.105, "energy_above_hull_meV_per_atom": 38, "cohesive_energy_eV_per_atom": 2.44, "band_gap_eV": 2.53, "gap_is_direct": false, "least_direct_gap_eV": 2.62, "density_g_per_cm3": 4.74, "volume_Å3_per_atom": 29.93, "magnetic_order": "none", "formation_energy_with_spin_orbit_eV_per_atom": -1.101, "band_gap_with_spin_orbit_eV": 2.52, "least_direct_gap_with_spin_orbit_eV": 2.61, "dimensions_of_bonding": 3, "is_polar": false, "nearest_neighbours_Å": {"Hg–Cl": 2.36, "Ag–Cl": 2.45, "Cs–Cl": 3.38}, "neighbours": {"Cs": "8 Cl at 3.38 to 3.52 Å", "Ag": "4 Cl (2 at 2.45 and 2 at 2.97 Å, the nearest two 163° apart) [AgCl₄, with angles of 89, 99, 121 and 163°]", "Hg": "5 Cl (2 at 2.36 and 3 at 2.81 to 3.12 Å, the nearest two 167° apart) [1 more Cl at 3.48 Å]", "Cl1": "1 Hg at 2.36 Å, 1 Ag at 2.97 Å (Hg–Cl–Ag 88°) and 1 Cs at 3.49 Å", "Cl2": "2 Hg at 2.36 and 3.12 Å (98° apart) and 2 Cs at 3.50 and 3.52 Å", "Cl3": "1 Ag at 2.45 Å, 2 Hg at 2.81 and 2.89 Å and 1 Cs at 3.38 Å"}, "shortest_distances_of_other_pairs_Å": {"Ag–Hg": 3.73, "Cs–Ag": 3.93}, "lowest_mixture_of_other_formulas": [{"formula": "CsHg5Cl11", "space_group": "C2/m", "share_of_atoms": 0.425, "formation_energy_eV_per_atom": -1.046, "structure_is_from": "the Materials Project"}, {"formula": "CsHgCl3", "space_group": "P3_2", "share_of_atoms": 0.375, "formation_energy_eV_per_atom": -1.502, "structure_is_from": "the Materials Project"}, {"formula": "AgCl", "space_group": "Fm-3m", "share_of_atoms": 0.2, "formation_energy_eV_per_atom": -0.673, "structure_is_from": "the Materials Project"}], "energy_above_that_mixture_meV_per_atom": 38}, "notes_on_the_results": {"notes": ["DFT reaches this structure both by itself and after a learned potential has taken the relaxation's first steps. No distortion of lower symmetry was looked for, except any that an order of spins or orbitals brings, so the crystal may be unstable against one.", "Through its 4 Cl, Ag shares edges with 2 Hg, and corners with 2 Hg. Through its 5 Cl, Hg shares edges with 1 Ag and 1 Hg, and corners with 1 Ag and 2 Hg (Hg–Cl–Hg 98°). That count leaves out Cs.", "No moments survive from a start with parallel spins.", "The band gap is indirect, from the zone-boundary point k = (1, 0, 0) to Γ. The least direct gap lies at Γ. Here k is in the reciprocal axes of the conventional cell."], "on_the_method": {"known_error": "On compounds with a large volume per atom in our tests, it missed measured formation enthalpies by 0.06 eV per atom and volumes by 1.7% on average. Its competing phases and elements may have used any of our builds. Put on one zero, their energies agreed within 0.13 meV per atom in nine of ten, but about one magnetic run in fifty ended in another state."}}, "run_times": {"relaxation_and_ground_state": ["The learned potential PET-MAD, first guess at the structure, which DFT may not use (20 atoms): 16 s on 4 vCPUs (AMD EPYC).", "r²SCAN+rVV10 single point, 3 runs (20 atoms): from 19 s (18 k-points, spin-polarised) to 43 s (75 k-points) on 16 vCPUs (Intel Xeon), summing to 85 s.", "r²SCAN+rVV10 single point (20 atoms, 12 k-points): 17 s on 4 vCPUs (Intel Xeon).", "r²SCAN+rVV10 relaxation, 3 runs (20 atoms): from 9 s (12 k-points, 2 steps) to 36 s (18 k-points, 9 steps) on 16 vCPUs (Intel Xeon), summing to 60 s.", "r²SCAN+rVV10 single point with band energies, 2 runs (20 atoms, 18 k-points): 11 s (bands at 19 k-points) and 18 s (bands at 59 k-points) on 16 vCPUs (Intel Xeon).", "r²SCAN+rVV10+SOC single point with band energies (20 atoms, 12 k-points, bands at 12 k-points): 30 s on 16 vCPUs (Intel Xeon).", "Together these used 57 vCPU-minutes."]}}